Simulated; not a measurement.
{"formula": "Sr3MgIrO6", "space_group": "R-3c", "property": "refractive index and optical absorption", "method": {"name": "r²SCAN by independent particles, moved to HSE06's gap, without excitons, local fields, phonons or spin–orbit coupling", "program": "The DFT code (and the DFT code for the ground state's spin–orbit coupling)", "known_error": "We have no test on magnets, and in our tests on 54 other crystals with direct gaps over 1.2 eV, it missed the refractive index measured below the gap by 3% on average."}, "notes": ["Spin–orbit coupling, which is left out, may change the gap and this spectrum.", "The onsets share the error of HSE06's gap. In our one test on a magnet of a 4d or 5d metal HSE06's gap was about 2 eV wider than the measured one, and in 44 magnetic insulators of 3d metals it missed by 0.7 eV on average.", "Coordinates of k are in the reciprocal axes of the conventional cell.", "The remaining notes are on the crystal's structure and ground state.", "The ground state's two gaps alone don't show whether spin–orbit coupling has inverted the bands.", "The magnetic orders were compared without spin–orbit coupling, which is strong on Ir, and can change which is lowest.", "r²SCAN can choose the wrong magnetic order, or give one to a crystal that really has none."], "caution": "Some of these results are doubtful; see the notes after them.", "structure": {"cell": {"a": 9.643, "c": 11.097}, "sites": [["Sr", "18e", 0.3649, 0, 0.25], ["Mg", "6a", 0, 0, 0.25], ["Ir", "6b", 0, 0, 0], ["O", "36f", 0.0205, 0.1718, 0.3847]], "relaxed_in": "r²SCAN", "starting_structure": "a calculated one from the Materials Project"}, "values": {"refractive_index_at_long_wavelengths": 2.31, "electronic_permittivity": 5.42, "refractive_index_at_589_nm": 1.09, "refractive_index_at_589_nm_by_polarisation": {"across c": 1.42, "along c": 0.44}, "birefringence_at_long_wavelengths": 0.579, "birefringence_at_589_nm": 1.237, "abbe_number": null, "onset_of_direct_absorption_at_1_per_μm_eV": 1.49, "onset_above_band_gap_eV": 0.11, "onset_of_direct_absorption_at_10_per_μm_eV": 1.69, "direct_absorption_at_589_nm_per_μm": 23, "efficiency_of_an_ideal_solar_cell_0.5_μm_thick_by_direct_absorption_percent": 20.4}, "ground_state": {"method": "r²SCAN", "program": "The DFT code, and the DFT code for spin–orbit coupling, in r²SCAN's locally collinear form", "energy_above_hull_meV_per_atom": 0, "magnetic_order": "ferromagnetic", "kind_of_order_is_decided_in_this_method": false}, "notes_on_the_results": {"notes": ["Every transition is moved up by 1.26 eV, which makes the least direct gap 1.48 eV, as in HSE06. The band gap in HSE06 is 1.37 eV, and without phonons nothing is absorbed between the two.", "The transition across r²SCAN's least direct gap, at the zone-boundary point k = (0.5, 0.5, 0), is forbidden or nearly so: its Kane energy 2|p|²/m is under 0.01 eV. No transition at that point up to 3.0 eV higher has a mean Kane energy of 1 eV.", "The polarisations' onsets lie close together: their spread, from where one reaches 1 per μm to where all do, is 0.06 eV.", "Up to 8 eV, the mean ε₂, smoothed, has 5 peaks, of which the lowest in energy and the most prominent are 10 at 1.8 eV, 1.3 at 3.8 eV, 1.2 at 5.3 eV and 5.4 at 7.2 eV.", "Light of 589 nm lies above the direct gap, so the index there is the real part of a complex one, which we haven't tested and which can change fast with the wavelength. The mean index doesn't rise from 656 nm to 486, where it is 2.28 and 1.65, so it has no Abbe number.", "The mean indices, the absorption, its onsets and the efficiency are from n and k averaged over the three principal polarisations, whose permittivities are the eigenvalues of the complex tensor. The electronic permittivity is the mean of those eigenvalues in the static limit, and so needn't be the mean index squared. At 589 nm the three polarisations have indices of 0.45, 1.13 and 1.68, and coefficients 4πk/λ of 55, 11 and 4.2 per μm. The calculated state has less symmetry than the space group, so the principal polarisations aren't those that the space group singles out, and this spectrum is that of one domain. A figure across c is from ε averaged over that plane. Where the polarisations differ much, a real film or powder can be far from their mean, depending on its grains' size and orientation. For the first polarisation, ε₁ is negative, and a flat face would reflect 80% of the light, so the coefficient says how fast light dies away inside the crystal, and not how much of a beam is absorbed. Strong transitions at lower photon energies push at least one polarisation's ε₁ near or below zero there. Local fields and those transitions' lifetimes would move and weaken that resonance, so the values at this wavelength are only rough.", "Sunlight (AM1.5G) offers 33.9 mA/cm² above the band gap of 1.37 eV, of which a film 500 nm thick on a mirror, with no reflection at its front, absorbs 20.8. With only the radiative loss of a perfect absorber with that gap, a film's efficiency would be 20.4%. That is as uncertain as the absorption near the edge.", "At photon energies where a polarisation has a negative ε₁ and an ε₂ under 0.05, it reflects light and hardly absorbs it, so its k counts as zero in the absorption, the onsets and the efficiency. That holds for a uniform film, and for these smeared lines, which have no far tails. Lines with tails could absorb much of that light, and so could a film of very fine grains, unless all three ε₁ are negative. Counting that k would raise the efficiency from 20.4 to 21.5%.", "The shift exceeds the gap that it corrects, so the strength of the absorption near the edge is uncertain. Where that absorption is strong, the index is uncertain too, even at long wavelengths. In a magnet one shift for all transitions is crude, and those within an ion's own shell, which colour many such crystals, are missing. Its magnetic order, with its orbitals, has less symmetry than the given structure, and so adds to any difference between polarisations. Domains, or warmth, would average that part out. If p, d or f levels of Ir form a band edge, spin–orbit coupling mixes them, which can brighten a weak or forbidden transition, though not one that parity forbids.", "The order of its orbitals, or a slight distortion, splits polarisations that the given structure makes alike, so the spread of the onsets is unsure, and the birefringence may owe something to that order.", "HSE06 can hold up moments and open a false gap in a compound of a 4d or 5d metal that is really a metal, as many ruthenates and molybdates are.", "The remaining notes are on the crystal's structure and ground state.", "The magnetic order is undecided, since the lowest states are too close to rank with confidence.", "A distortion to a lower symmetry strains the crystal by up to 1.1% and shifts atoms by up to 0.05 Å, which is averaged out in the structure that is given.", "Without a U, the gap in r²SCAN of a compound with moments on an open d shell can be several times too narrow.", "Spin–orbit coupling takes the ground state's largest spin moment from 0.47 to 0.12 μB.", "The two runs' gaps are 0.35 eV with the coupling and 0.10 eV without it. The gap with the coupling is given as it stands, so its difference from the ground state's own gap includes the change of PAW data. With the coupling, single spins ended up to 38° from their starting order and axis, so its changes include that.", "With spin–orbit coupling, Ir's spin density can point many ways within each atom, and r²SCAN has no unique form for that. The run with it takes the locally collinear form, which follows the spin's direction at each point. The gap and Ir's spin can depend strongly on that choice, and on the code. The projected form, which is the DFT code's default and takes only the spin along one axis, tends to give narrower gaps, and the multicollinear form wider ones. None is known to be the most accurate."]}, "run_times": {"this_property": ["HSE06 single point with band energies (22 atoms, 30 k-points, bands at 2 k-points, spin-polarised): 3.4 min on 16 vCPUs (AMD EPYC).", "r²SCAN single point with independent-particle optics, 2 runs (22 atoms, 320 k-points, spin-polarised): 72 s (1 k-point for the optics, 66 empty bands) and 28 min (105 empty bands) on 16 vCPUs (AMD EPYC).", "Together these used 8.7 vCPU-hours."]}}